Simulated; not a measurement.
{"formula": "BaYAuSe2S", "space_group": "Cmcm", "property": "refractive index and optical absorption", "method": {"name": "r²SCAN+rVV10 by independent particles, moved to HSE06's gap, without excitons, local fields, phonons or spin–orbit coupling", "program": "dft", "known_error": "In our tests on 54 crystals with direct gaps over 1.2 eV, it missed the refractive index measured below the gap by 3% on average, while Abbe numbers were about a quarter too high, and absorption near the edge was often only half the measured."}, "notes": ["If p, d or f levels of Au form a band edge, spin–orbit coupling mixes them, which can brighten a weak or forbidden transition, though not one that parity forbids, and can shrink the spread between polarisations.", "The onsets share the error of HSE06's gap. In our tests on 150 semiconductors to which it gave 1 to 4 eV, HSE06 missed the measured gap by 0.3 eV on average, and was up to about 1 eV too narrow in ionic ones.", "The remaining notes are on the crystal's structure and ground state.", "The gap in r²SCAN+rVV10 is typically 20 to 30% too narrow, by our tests."], "structure": {"cell": {"a": 4.178, "b": 13.93, "c": 10.431}, "sites": [["Ba", "4c", 0, 0.2577, 0.25], ["Y", "4a", 0, 0, 0], ["Au", "4c", 0, 0.5316, 0.25], ["Se", "8f", 0, 0.3593, 0.5491], ["S", "4c", 0, 0.9264, 0.25]], "relaxed_in": "r²SCAN+rVV10", "starting_structure": "a calculated one from the Open Quantum Materials Database"}, "values": {"refractive_index_at_long_wavelengths": 2.66, "electronic_permittivity": 7.08, "refractive_index_at_589_nm": 2.9, "refractive_index_at_589_nm_by_polarisation": {"along a": 2.94, "along b": 2.85, "along c": 2.91}, "birefringence_at_long_wavelengths": 0.052, "birefringence_at_589_nm": 0.085, "abbe_number": null, "onset_of_direct_absorption_at_1_per_μm_eV": 2.45, "onset_above_band_gap_eV": 0.49, "onset_of_direct_absorption_at_10_per_μm_eV": 3.17, "direct_absorption_at_589_nm_per_μm": 0, "efficiency_of_an_ideal_solar_cell_0.5_μm_thick_by_direct_absorption_percent": 10.5}, "ground_state": {"method": "r²SCAN+rVV10", "program": "dft", "energy_above_hull_meV_per_atom": 28, "magnetic_order": "none"}, "notes_on_the_results": {"notes": ["Every transition is moved up by 0.52 eV, which makes the least direct gap 2.35 eV, as in HSE06. The band gap in HSE06 is 1.97 eV, and without phonons nothing is absorbed between the two.", "The transition across r²SCAN+rVV10's least direct gap, at Γ, is weak: its Kane energy 2|p|²/m is 0.94 eV, as a mean over polarisations (2.8 along a, 0.00 along b and 0.00 along c). The first transition at that point whose mean Kane energy is 1 eV or more lies 0.07 eV higher.", "Some polarisation reaches 1 per μm at 2.37 eV, and at 2.66 eV all of them do, a spread of 0.29 eV. By axis, it is first reached at 2.37 eV along a, 2.66 eV along b and 2.54 eV along c.", "Up to 9 eV, the mean ε₂, smoothed, has a peak of 12 at 4.2 eV.", "The mean index rises by 0.2802 from 656 to 486 nm, for an Abbe number of 6.8, which doesn't count, since the crystal absorbs at or near those wavelengths.", "Sunlight (AM1.5G) offers 15.3 mA/cm² above the band gap of 1.97 eV, of which a film 500 nm thick on a mirror, with no reflection at its front, absorbs 6.9 by direct transitions. With only the radiative loss of a perfect absorber with that gap, a film's efficiency would be 10.5%. With so indirect a gap a real film also absorbs with a phonon's help, as silicon does, and could be far more efficient."]}, "run_times": {"this_property": ["HSE06 single point with band energies (12 atoms, 81 k-points, bands at 3 k-points): 56 s on 16 vCPUs (AMD EPYC).", "r²SCAN+rVV10 single point with independent-particle optics, 2 runs (12 atoms, 81 k-points): 27 s (1 k-point for the optics, 42 empty bands) and 11 min (76 empty bands) on 4 vCPUs (AMD EPYC).", "Together these used 59 vCPU-minutes."]}}